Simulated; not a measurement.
{"material": "amorphous SiO₂/largely crystalline HfO₂ with an oxide layer of Zr, at 10.9×10¹⁴ cations/cm²", "family": "thinner and thicker dipole layers between amorphous silica and largely crystalline hafnia", "design": {"dopant": "Zr", "codopant": null, "share": 50, "cations": 12}, "added_cations_1e14_per_cm2": {"Zr": 10.88}, "method": "Learned potentials made this structure. NEP89 quenched the two films, and PET-MAD relaxed them, and then, with every mass set to 25 u, melted the middle of the stack at 5000 K, held it at 3200 K for 4.5 ps, cooled it to 1400 K in 9 ps and then to 100 K, and relaxed it. r²SCAN at 500 eV (PAW, Γ point, dipole correction) then relaxed it for up to 12 steps, towards 0.12 eV/Å. Atoms tagged 0 stayed where the potentials put them, and those tagged 2 moved as one body. The undoped stacks' and crystalline oxides' values were calculated beforehand in the DFT code, with the same PAW files. A threshold shift is the vacuum step of a blank, which is the same stack with a layer of HfO₂, less this stack's. The blank's layer has as many cations as this one. What HSE06 adds to the blank is taken from a blank with eight. No cell was tested for whether bonds still join the silica to the hafnia.", "check_against_measurements": "At this dose the method failed its check. With La, Al and Y, mean shifts from the blank were 0.37 V off, where predicting no shift gives 0.29, though the three came out in the measured order. From the stack with no layer, which wasn't the check's zero, they were 0.20 V off. The measured values were interpolated or scaled from other doses, and the other elements and quantities are unchecked at this one. No measured shift was compared for Zr.", "limits": "There is no silicon channel, gate metal or fixed charge, and the layer was put at the interface by hand. The potentials have no explicit long-range electrostatics. PET-MAD's energies favour large dipoles more than r²SCAN's do, so it probably exaggerates differences between layers. The slab's free faces can set its gap. The melt's height is fixed by an assumed volume for each oxide, which the added thickness mostly repeats.", "note": "This is one small glass. Its step scatters from glass to glass by 0.6 to 1.2 V, depending on the layer, so only the mean of many is a prediction. A state's shares are as the DFT code divides it among the atoms, and another division would give other shares.", "zero_of_the_shifts": "The blank only adds HfO₂ to HfO₂, which should shift nothing, yet its vacuum step lies 0.41 ± 0.05 V from that of the stack with no layer, for an unknown cause. So the zero of these shifts is unsure by about that much, and those from the blank were mostly more negative than the measured ones. This layer's mean shift is negative from the blank and positive from the stack with no layer, so the calculation doesn't show which way it moves a threshold.", "threshold_shift_of_all_cells_V": {"mean": -0.118, "standard_error": 0.066, "cells": 128, "mean_from_the_stack_with_no_layer": 0.292}, "r2SCAN": {"vacuum_step_hafnia_less_silica_eV": -0.448, "slab_gap_eV": 3.815, "highest_filled_state_shares": {"O": 0.95, "Si": 0.0, "Hf": 0.05, "Zr": 0.0}, "lowest_empty_state_shares": {"O": 0.34, "Si": 0.01, "Hf": 0.0, "Zr": 0.64}, "threshold_shift_V": -1.426, "largest_force_left_eV_per_angstrom": 0.375, "dopants": {"Zr": {"effective_coordination_number": 4.57, "oxygen_bond_angstrom": 2.025, "share_of_its_oxygens_on_Si": 0.46, "share_of_its_oxygens_on_Hf": 0.2}}, "Si_O_Si_bridges": 40, "oxygens_on_one_Si": 16, "O_O_bonds": 0}, "structure_from_the_learned_potentials": {"cell_angstrom": [10.5, 10.5, 30.0], "elements": "O O O O Si O O Si O Si O Si O O O O O Si Si O O Si Si Si O Si O O O Si O O O Si Si O O O Si O Si O O Si O Si O O Si O O O O O Si O O O O O O Si O Si Si O O O Si O O Si O O Hf O O O O O Hf O Hf Hf O O O Hf Hf O Hf Hf O O Hf Hf O O O O O O O O O Hf O O Hf Hf O O O O O O O Hf O O O Hf Hf Hf O Hf Hf O O O Hf O O O Hf O O O Hf O Hf O Hf O O O O O O Zr Zr O O O Zr Zr Zr O Zr Zr O O Zr O O Zr O O O Zr O O O O O Zr O O Zr O", "tags": "111010101100111010101010011111110101000001110000000000011001110011110001112212122212112122222111111122121221212212112121112111222212211221112122111111111111111111111111111111111111", "positions_angstrom": [[5.587, 7.634, 11.932], [8.164, 7.58, 12.458], [1.612, 3.341, 11.862], [5.884, 2.443, 5.316], [2.067, 10.366, 14.112], [0.564, 1.267, 5.232], [9.749, 2.361, 11.769], [8.22, 1.629, 8.117], [0.841, 6.772, 9.369], [4.27, 5.08, 10.122], [4.979, 0.571, 7.082], [3.121, 4.092, 7.499], [8.436, 0.012, 11.213], [0.943, 9.326, 9.947], [3.054, 8.162, 9.369], [8.508, 2.124, 5.077], [2.644, 8.574, 11.82], [9.2, 8.319, 5.694], [1.513, 8.166, 8.878], [8.0, 7.351, 5.088], [5.625, 0.977, 9.663], [5.835, 0.018, 8.335], [9.748, 7.163, 12.729], [1.862, 1.843, 8.594], [3.276, 1.653, 5.448], [4.492, 7.698, 8.858], [8.396, 2.085, 9.622], [3.204, 4.886, 8.919], [1.081, 3.896, 14.908], [4.244, 4.047, 15.907], [8.89, 6.0, 9.102], [3.659, 0.161, 14.166], [7.012, 6.582, 7.365], [10.215, 5.786, 9.993], [3.934, 6.487, 5.986], [5.087, 6.437, 9.705], [9.583, 1.3, 7.313], [5.411, 6.386, 5.292], [4.66, 1.943, 6.266], [0.157, 7.94, 5.044], [6.974, 6.236, 5.764], [1.429, 0.08, 12.584], [3.236, 1.873, 9.441], [0.433, 2.945, 10.839], [1.915, 0.639, 7.502], [9.534, 1.0, 5.71], [1.792, 3.168, 7.631], [2.84, 7.321, 5.127], [8.152, 7.243, 8.325], [7.395, 0.229, 7.928], [2.162, 9.77, 5.241], [4.149, 7.168, 7.428], [7.429, 4.682, 5.445], [3.195, 5.057, 6.211], [1.643, 8.293, 5.624], [7.176, 2.205, 11.965], [7.707, 8.188, 9.548], [9.048, 9.944, 5.443], [7.467, 2.858, 7.358], [0.048, 8.474, 12.298], [3.629, 5.388, 11.621], [8.432, 1.623, 11.176], [4.41, 3.12, 7.356], [1.981, 0.748, 5.857], [4.582, 2.084, 10.272], [0.746, 1.786, 9.738], [5.424, 9.033, 8.826], [4.758, 7.192, 14.456], [7.337, 3.072, 5.75], [9.196, 7.953, 7.297], [1.437, 8.235, 7.221], [1.222, 9.309, 11.578], [7.339, 6.849, 15.239], [0.526, 8.603, 21.311], [2.249, 0.529, 24.528], [0.497, 6.927, 24.952], [3.186, 5.299, 16.116], [2.253, 9.775, 22.943], [7.492, 0.62, 21.027], [5.75, 9.783, 22.94], [9.248, 0.53, 24.526], [5.75, 7.256, 23.141], [9.25, 10.026, 20.808], [5.749, 0.532, 24.524], [7.495, 5.887, 20.959], [2.265, 6.304, 13.791], [5.749, 2.006, 23.134], [7.476, 2.093, 19.575], [7.5, 8.369, 23.424], [7.5, 4.487, 24.897], [5.749, 5.782, 24.528], [0.501, 3.115, 23.426], [4.001, 4.486, 24.9], [0.545, 3.358, 21.248], [7.578, 7.357, 19.559], [0.425, 2.063, 19.604], [4.035, 8.614, 21.192], [5.691, 3.391, 19.368], [5.766, 6.205, 19.034], [2.302, 3.463, 19.314], [0.5, 4.485, 24.897], [9.25, 7.251, 23.131], [0.507, 0.614, 21.084], [7.503, 6.929, 24.95], [9.348, 8.598, 19.378], [7.5, 3.119, 23.423], [2.25, 7.248, 23.137], [9.367, 6.104, 19.2], [3.998, 8.367, 23.427], [9.238, 4.75, 20.809], [7.5, 9.737, 24.898], [0.498, 9.735, 24.894], [5.767, 8.638, 19.207], [2.25, 1.998, 23.136], [2.258, 0.957, 19.282], [3.983, 0.646, 21.129], [3.997, 6.928, 24.956], [5.746, 4.791, 20.744], [9.251, 2.001, 23.136], [5.974, 9.334, 16.098], [3.95, 3.379, 21.284], [2.254, 4.777, 20.87], [3.999, 3.118, 23.425], [4.046, 7.438, 19.444], [2.206, 8.528, 19.342], [2.248, 10.015, 20.796], [2.249, 5.778, 24.529], [5.749, 4.534, 22.942], [3.999, 1.678, 24.952], [4.001, 9.736, 24.901], [4.024, 2.059, 19.665], [7.498, 1.68, 24.949], [9.247, 9.779, 22.94], [6.076, 2.002, 14.697], [5.748, 10.001, 20.782], [9.25, 4.528, 22.939], [0.499, 1.676, 24.955], [0.543, 5.915, 21.122], [0.488, 7.347, 19.694], [2.075, 5.93, 19.005], [9.249, 5.781, 24.523], [9.287, 0.889, 19.259], [0.5, 8.364, 23.423], [2.252, 4.527, 22.944], [5.111, 3.677, 10.221], [0.789, 6.512, 16.716], [5.659, 0.904, 19.296], [6.403, 9.852, 13.031], [3.896, 7.586, 17.231], [2.45, 7.224, 15.782], [3.706, 7.233, 12.619], [6.477, 4.779, 13.034], [0.104, 4.234, 9.915], [7.797, 7.392, 17.497], [7.401, 3.144, 16.029], [2.259, 4.334, 13.413], [6.564, 6.638, 13.468], [1.246, 0.867, 15.058], [5.699, 2.956, 12.945], [0.105, 2.334, 15.622], [8.876, 4.561, 16.294], [10.077, 6.021, 11.618], [5.559, 0.027, 14.596], [9.825, 6.709, 14.256], [1.971, 8.86, 14.759], [7.205, 8.986, 11.326], [7.483, 8.612, 21.236], [9.213, 3.357, 19.425], [5.763, 4.501, 16.083], [5.932, 7.498, 16.659], [8.812, 2.11, 15.02], [3.961, 5.93, 20.858], [7.383, 2.11, 17.554], [0.564, 2.853, 17.521], [7.459, 3.398, 21.282], [1.902, 4.409, 17.548], [3.543, 3.098, 17.018], [4.38, 1.911, 11.855], [9.195, 6.424, 16.221], [3.98, 3.659, 14.286]]}, "structure_after_r2SCAN": {"cell_angstrom": [10.5, 10.5, 30.0], "elements": "O O O O Si O O Si O Si O Si O O O O O Si Si O O Si Si Si O Si O O O Si O O O Si Si O O O Si O Si O O Si O Si O O Si O O O O O Si O O O O O O Si O Si Si O O O Si O O Si O O Hf O O O O O Hf O Hf Hf O O O Hf Hf O Hf Hf O O Hf Hf O O O O O O O O O Hf O O Hf Hf O O O O O O O Hf O O O Hf Hf Hf O Hf Hf O O O Hf O O O Hf O O O Hf O Hf O Hf O O O O O O Zr Zr O O O Zr Zr Zr O Zr Zr O O Zr O O Zr O O O Zr O O O O O Zr O O Zr O", "tags": "111010101100111010101010011111110101000001110000000000011001110011110001112212122212112122222111111122121221212212112121112111222212211221112122111111111111111111111111111111111111", "positions_angstrom": [[5.506, 7.729, 11.807], [8.082, 7.688, 12.388], [1.622, 3.399, 11.831], [5.884, 2.443, 5.316], [1.858, 10.492, 14.034], [0.564, 1.267, 5.232], [9.762, 2.407, 11.751], [8.22, 1.629, 8.117], [0.799, 6.791, 9.373], [4.27, 5.074, 10.098], [4.979, 0.571, 7.082], [3.121, 4.092, 7.499], [8.406, 0.074, 11.237], [0.952, 9.386, 9.844], [3.048, 8.032, 9.421], [8.508, 2.124, 5.077], [2.636, 8.852, 11.792], [9.2, 8.319, 5.694], [1.511, 8.158, 8.874], [8.0, 7.351, 5.088], [5.625, 0.954, 9.671], [5.835, 0.018, 8.335], [9.649, 7.219, 12.61], [1.862, 1.843, 8.594], [3.276, 1.653, 5.448], [4.506, 7.665, 8.866], [8.414, 2.104, 9.605], [3.198, 4.879, 8.909], [1.142, 3.891, 14.961], [4.322, 4.261, 15.625], [8.863, 5.977, 9.062], [3.393, 0.493, 14.123], [7.012, 6.582, 7.365], [10.177, 5.778, 9.961], [3.934, 6.487, 5.986], [5.145, 6.382, 9.646], [9.583, 1.3, 7.313], [5.411, 6.386, 5.292], [4.66, 1.943, 6.266], [0.157, 7.94, 5.044], [6.974, 6.236, 5.764], [1.202, 0.208, 12.507], [3.24, 1.854, 9.446], [0.444, 2.974, 10.823], [1.915, 0.639, 7.502], [9.534, 1.0, 5.71], [1.792, 3.168, 7.631], [2.84, 7.321, 5.127], [8.152, 7.243, 8.325], [7.395, 0.229, 7.928], [2.162, 9.77, 5.241], [4.149, 7.168, 7.428], [7.429, 4.682, 5.445], [3.195, 5.057, 6.211], [1.643, 8.293, 5.624], [7.188, 2.345, 11.892], [7.697, 8.221, 9.507], [9.048, 9.944, 5.443], [7.467, 2.858, 7.358], [0.005, 8.481, 12.122], [3.581, 5.428, 11.537], [8.439, 1.68, 11.174], [4.41, 3.12, 7.356], [1.981, 0.748, 5.857], [4.572, 2.042, 10.307], [0.755, 1.793, 9.74], [5.386, 9.036, 8.809], [4.538, 7.399, 14.248], [7.337, 3.072, 5.75], [9.196, 7.953, 7.297], [1.437, 8.235, 7.221], [1.146, 9.426, 11.494], [7.318, 7.391, 15.171], [0.752, 8.444, 21.078], [2.467, 0.356, 24.311], [0.714, 6.754, 24.735], [3.163, 5.398, 15.893], [2.47, 9.603, 22.726], [7.709, 0.471, 20.786], [5.968, 9.61, 22.723], [9.466, 0.357, 24.309], [5.967, 7.083, 22.924], [9.475, 9.887, 20.598], [5.967, 0.36, 24.307], [7.734, 5.711, 20.845], [2.154, 6.438, 13.631], [5.967, 1.833, 22.917], [7.705, 1.969, 19.337], [7.718, 8.197, 23.207], [7.718, 4.314, 24.68], [5.967, 5.609, 24.312], [0.719, 2.942, 23.209], [4.218, 4.314, 24.683], [0.79, 3.201, 21.037], [7.808, 7.171, 19.432], [0.638, 1.914, 19.403], [4.286, 8.443, 20.948], [5.893, 3.279, 19.124], [5.986, 6.113, 19.034], [2.562, 3.308, 19.081], [0.717, 4.312, 24.68], [9.468, 7.078, 22.914], [0.726, 0.465, 20.874], [7.72, 6.757, 24.734], [9.569, 8.474, 19.187], [7.718, 2.946, 23.206], [2.467, 7.075, 22.92], [9.526, 5.975, 19.024], [4.216, 8.195, 23.21], [9.464, 4.61, 20.621], [7.718, 9.564, 24.682], [0.716, 9.562, 24.677], [5.943, 8.58, 18.862], [2.467, 1.825, 22.919], [2.485, 0.81, 19.08], [4.22, 0.478, 20.914], [4.215, 6.755, 24.739], [5.962, 4.633, 20.566], [9.468, 1.828, 22.919], [5.824, 9.876, 15.981], [4.182, 3.21, 21.08], [2.459, 4.61, 20.666], [4.217, 2.946, 23.208], [4.197, 7.232, 19.276], [2.415, 8.397, 19.131], [2.456, 9.862, 20.586], [2.467, 5.606, 24.312], [5.967, 4.361, 22.725], [4.216, 1.505, 24.735], [4.218, 9.564, 24.684], [4.25, 1.909, 19.484], [7.716, 1.507, 24.732], [9.465, 9.606, 22.724], [6.003, 2.254, 14.524], [5.971, 9.871, 20.555], [9.468, 4.355, 22.722], [0.717, 1.504, 24.738], [0.772, 5.768, 20.844], [0.692, 7.221, 19.416], [2.332, 5.802, 18.738], [9.467, 5.608, 24.306], [9.51, 0.749, 19.038], [0.718, 8.192, 23.206], [2.469, 4.354, 22.727], [5.089, 3.658, 10.266], [0.796, 6.871, 16.637], [5.896, 0.781, 19.054], [6.246, 9.908, 12.931], [4.104, 7.579, 17.071], [2.525, 7.381, 15.667], [3.61, 7.339, 12.424], [6.476, 5.046, 12.941], [0.113, 4.242, 9.869], [7.926, 7.477, 17.416], [7.386, 3.336, 15.862], [2.164, 4.468, 13.382], [6.427, 6.894, 13.516], [0.874, 0.857, 14.978], [5.717, 3.231, 12.758], [-0.086, 2.433, 15.546], [8.862, 4.746, 16.162], [9.972, 6.016, 11.565], [5.342, 0.335, 14.355], [9.787, 6.772, 14.128], [1.914, 8.98, 14.661], [7.113, 9.075, 11.266], [7.654, 8.467, 21.012], [9.442, 3.218, 19.256], [5.816, 4.763, 15.796], [6.071, 8.115, 16.755], [8.71, 2.513, 14.648], [4.124, 5.756, 20.697], [7.772, 2.161, 17.282], [0.703, 2.764, 17.394], [7.649, 3.22, 21.052], [2.093, 4.242, 17.339], [3.748, 3.18, 16.694], [4.441, 1.866, 11.886], [9.243, 6.618, 16.099], [3.988, 3.895, 14.03]]}, "run_times": ["melt and quench of 2 cells with the learned potential PET-MAD, 64 runs (180 atoms): 3,702 to 5,894 s each on 4 vCPUs (AMD EPYC, Intel Xeon).", "r²SCAN relaxation, 128 runs (180 atoms): 91 to 1,520 s each on 16 vCPUs (AMD EPYC, Intel Xeon).", "HSE06 single point, 4 runs (180 atoms): 464 to 622 s each on 16 vCPUs (AMD EPYC)."]}